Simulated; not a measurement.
{"step": "TiCpCl3* → Ti(cyclo[CCHCHCHCH])Cl3* + H*", "covered_by": "Cl*, 10 in the cell, or 7.3 a nm²", "abbreviations": {"Cp": "cyclopentadienyl, C5H5"}, "face": "γ-TiAl(110)", "about": "Part of a network of reactions for the thermal atomic layer deposition of TiAl on itself. The slab was cut from the crystal at rev-vdW-DF2's lattice (a = 2.808, c = 4.064 Å), and is 8.4 Å thick, with its lowest 57% of atoms held and Al outermost. Its indices are those of the usual four-atom cell, whose a is √2 times that one. In rev-vdW-DF2 it had the lowest surface energy, by only 1 to 3%, of 8 endings of 5 low-index faces that aren't polar, each in its smallest cell, at chemical potentials midway between those of the film's equilibria with its two neighbouring solids. In rev-vdW-DF2's tests of this slab with Cl, CO and an adatom, a finer k-mesh than the energies' moved an energy of adsorption by up to 0.02 eV (1.3%), a wider cell (where the site was the same) by 0.02 eV (1.4%), and more held layers by 0.09 eV (6.0%), where the percentages are of those energies' mean size. The film is taken to be this form of the crystal, though it may grow in another, or be amorphous. The clean slab has no moment in rev-vdW-DF2, but r²SCAN+rVV10 has a magnetic state that is 5 meV an atom lower, which isn't used.", "method": "Plane-wave PAW DFT in our DFT code. rev-vdW-DF2 made the structures and vibrations, from starts that learned potentials proposed, and r²SCAN+rVV10, optB88-vdW and RPBE are single points on those structures. optB88-vdW is close kin to rev-vdW-DF2, so their agreement shows little. RPBE has no dispersion, so it binds large fragments too weakly, to the slab and to each other. A star marks what is adsorbed. Energies are electronic, with no zero-point energy unless they say so. PET-MAD ran with D3 dispersion. The slab is Al48Ti36, with its lowest 48 atoms held, in a cell of 1.37 nm² by 27.5 Å, with a dipole correction. Its k-mesh is 2×2 shifted for structures and 3×3 for energies, which are extrapolated from a Gaussian smearing of 0.2 eV. Each energy had a search for lower electronic states. rev-vdW-DF2's also tested for a magnet, and the other methods have spin only where it found one. In a bond or a structure the slab's atoms are marked (s) and the layer's (l), and z is from the slab's highest atom under the layer alone. Atoms count as bonded within 1.22 times the sum of their covalent radii plus 0.1 Å, and hollows of different stacking aren't told apart. Wavenumbers are with the slab held still, so by the reduced mass the stretch of a bond to one of its atoms is too low, by up to about half where that atom is much the lighter. The layer is held still too, so the stretch of a heavy atom's bond to one of its light atoms can be several times too low. The layer's copies are spectators, and whatever the equation names is added to them. Every structure has that same count, which stay whole on the slab but are arranged anew, and its energy is taken against the layer alone, as its own search arranged it, which needn't be the lowest way. What is added can squeeze the spectators into the rest of a small cell, which can cost more than on a wide face at this coverage. Only a metal atom that is added, bare or in a complex, may bond to spectators, and not if one of its ligands is their like. Any other bond to one counts as another species, and so as another step. Whether such a layer would form, or last at a process's temperature, isn't tested here. Each reactant and product is at its lowest found, in a cell of its own with the whole layer. But TiCpCl3* was sought by landing the free molecule, so a lower form may lie behind a barrier. A path may pass through such a form, and the values still count from the given one.", "the_layer_alone_in_rev-vdW-DF2": {"copies_by_their_bonds": {"Cl to 2 Al": 5, "Cl to 1 Al and 2 Ti": 3, "Cl to 1 Al": 2}, "it_rebuilds_the_face": "It moves atoms of the slab by up to about 1.5 Å."}, "search": "The learned potential PET-MAD began 18 scans and 40 guesses with the bonds half made, tried tops in 112 further arrangements of the spectators, and refined the lowest. DFT tried 2 of its lowest paths, and a lower one may exist. Moves between sites, of the spectators too, are taken to be faster than the step.", "known_errors": ["Against 15 barriers of small molecules on Ru, Rh, Ir and NiAl, derived from measurements (three are those of functionals that match molecular beams, one of them RPBE), the mean absolute error was 0.41 eV (46% of the mean size) in rev-vdW-DF2, 0.50 (55%) in r²SCAN+rVV10, 0.35 (39%) in optB88-vdW and 0.16 (18%) in RPBE. On average rev-vdW-DF2 put the 7 from the gas 0.56 eV (77%) too low, the 5 splittings on the surface 0.29 eV (31%) too low and the 3 recombinations 0.28 eV (22%) too high. In rev-vdW-DF2, 29 differences between them of over 0.2 eV (0.87 on average) were 58% off, and 86% had the right sign. So rev-vdW-DF2 missed our pass mark (0.2 eV and 25%, with differences under 50% off and 85% right in sign). RPBE met it. Trends between faces are barely tested. No measured case had a halogen, a precursor or a large ligand, or was on Mo or a silicide.", "In all 26 whole reactions that were checked against tabulated enthalpies (of metal halides, carbonyls and RuO₄), all four methods put the way from the gaseous precursor to the film too far uphill, by a mean 1.6 to 1.9 eV a molecule (47% to 57% of the mean size). Their spread doesn't show this error, and how it's shared among the steps is unknown.", "That check is of clean faces. Among spectators only two values were checked, water's binding among O on Ru and CO's barrier to burning among O on Rh (with 0.44 of a layer, against the measured 0.5), and the mean absolute error was 0.18 eV (20% of the mean size) in rev-vdW-DF2, 0.33 (37%) in r²SCAN+rVV10, 0.18 (21%) in optB88-vdW and 0.27 (30%) in RPBE. These are too few for a pass.", "A lower arrangement may exist. A fragment that is no step's reactant has seldom had such a start.", "Of 161 random states and tops on covered faces, a search twice as long from another seed found one lower by over 0.1 eV for 29 (18%), by 1.12 eV at most, and only a higher one for 25. It found one for 1 of the 2 that had none.", "In 14 random cases with no spin in the narrower cells, VASP's r²SCAN+rVV10 gave the saddles' heights over their two ends within 0.008 eV of this program's on average (1.0% of their mean size), and 0.04 eV at worst."], "outcome": "The top is a saddle that was converged on DFT's forces, with a negative curvature along its mode. DFT relaxations from its two sides gave the structures before and after it. Those could stop at 0.05 eV/Å, so either may be a shelf and no true minimum.", "top_above_the_reactants_eV": {"covered": {"r²SCAN+rVV10": 1.29, "optB88-vdW": 1.41, "RPBE": 2.27}, "clean": {"optB88-vdW": 1.19, "RPBE": 1.73}}, "top_above_the_free_molecule_eV": {"covered": {"r²SCAN+rVV10": 0.17, "optB88-vdW": 0.13, "RPBE": 2.51, "signs": "agree"}, "clean": {"r²SCAN+rVV10": 0.13, "optB88-vdW": 0.11, "RPBE": 1.52}}, "rise_of_the_top_from_the_clean_face_eV": {"r²SCAN+rVV10": 0.04, "optB88-vdW": 0.02, "RPBE": 0.99, "signs": "too near zero to tell"}, "rates": {"about": "By transition-state theory, at kT/h over the highest in free energy of the top and the two sides, with no tunnelling, diffusion or count of equivalent paths. Where two fragments meet, a constant is per site, and is to be multiplied by both coverages. The adsorbate's atoms vibrate harmonically on a rigid slab, with imaginary modes and those under 50 cm⁻¹ raised to that, which understates the entropy of what is loosely bound. They leave out the layer's own vibrations and the entropy of its arrangements. The products apart have no energy here, so no rise to them is counted.", "°C": [200, 300, 400], "forward": {"rev-vdW-DF2_zero_point_change_to_the_top_eV": -0.2, "rev-vdW-DF2_prefactor_over_the_top_at_300_°C_per_s": "1.1e+12", "log10_rate_constant_per_s": {"rev-vdW-DF2": [0.2, 2.3, 3.8], "r²SCAN+rVV10": [0.3, 2.4, 3.9], "optB88-vdW": [-0.9, 1.4, 3.0], "RPBE": [-10.1, -6.2, -3.4], "range": [10.4, 8.6, 7.3], "range_without_RPBE": [1.2, 1.0, 0.9]}}, "from_the_gas": {"about": "Of an ideal gas that is trapped at every collision, and then either leaves or takes this step, on 15 sites a nm². It assumes a free way to where the path begins, which may be a ready hole in the layer, so the real chance may be orders of magnitude lower.", "collisions_per_site_and_s_at_10_Pa": [5500.0, 5000.0, 4600.0], "log10_chance_per_collision_if_the_way_in_is_free": {"rev-vdW-DF2": [-6.2, -6.0, -5.7], "r²SCAN+rVV10": [-5.8, -5.6, -5.4], "optB88-vdW": [-5.3, -5.2, -5.1], "RPBE": [-30.7, -26.1, -22.9], "range": [25.4, 20.9, 17.8], "range_without_RPBE": [0.9, 0.8, 0.6]}}}, "in_rev-vdW-DF2": {"apart": {"TiCpCl3*": "Cl to 1 Al (×2)"}, "along_the_path": {"before": {"eV_against_the_top_on_the_structures_mesh": -1.01, "parting_C8–H9_Å": 1.09, "bonded": "Cl to 1 Al (×2)"}, "top": {"eV_against_the_top_on_the_structures_mesh": 0.0, "parting_C8–H9_Å": 1.41, "bonded": "C to 1 Al; H to 1 Al; Cl to 1 Al (×2)"}, "after": {"eV_against_the_top_on_the_structures_mesh": -1.41, "parting_C8–H9_Å": 2.71, "bonded": "C to 1 Al; H to 1 Al and 2 Ti; Cl to 1 Al (×2)"}}, "at_the_top": {"bonds_to_the_slab_Å": {"C8–Al(s)": [2.1], "H9–Al(s)": [1.86], "Cl12–Al(s)": [2.4], "Cl13–Al(s)": [2.39]}, "own_bonds_Å": {"Ti1–C2": 2.38, "Ti1–C4": 2.37, "C2–C4": 1.42, "Ti1–C6": 2.28, "C4–C6": 1.41, "Ti1–C8": 2.31, "C6–C8": 1.46, "Ti1–C10": 2.31, "C2–C10": 1.42, "C8–C10": 1.46, "Ti1–Cl12": 2.42, "Ti1–Cl13": 2.38, "Ti1–Cl14": 2.23}, "bader_charge_e": -1.49, "bader_charges_e": {"Ti1": 1.71, "C2": -0.11, "C4": -0.11, "C6": -0.19, "C8": -0.66, "C10": -0.17, "Cl12": -0.76, "Cl13": -0.74, "Cl14": -0.56}, "work_function_eV": {"the_layer_alone": 5.27, "with_it": 4.7}, "moment_of_the_cell_μB": 0.55, "wavenumbers_cm-1": "1110i 45 50 71 81 83 99 120 145 182 187 191 210 237 273 305 317 375 422 571 600 769 794 821 828 849 862 906 971 1042 1055 1095 1139 1152 1267 1347 1401 1404 3100 3127 3140 3156", "to_the_nearest_spectators_Å": ["H11–Cl(l) 2.56", "H7–Cl(l) 2.91", "Cl13–Cl(l) 3.20"], "structure_Å": "Ti1 0.00 0.00 2.81; C2 2.04 0.99 3.52; H3 2.12 1.46 4.50; C4 2.30 -0.37 3.23; H5 2.62 -1.13 3.94; C6 1.99 -0.59 1.87; H7 2.12 -1.54 1.36; C8 1.57 0.66 1.25; H9 2.34 0.80 0.08; C10 1.58 1.62 2.34; H11 1.27 2.66 2.27; Cl12 -1.14 -1.95 1.94; Cl13 -1.74 1.41 2.02; Cl14 -0.61 -0.22 4.95; Al(s) 0.62 0.94 -0.60; Al(s) -2.13 -1.83 -0.24; Al(s) -2.22 1.01 -0.28; Cl(l) 0.15 4.88 1.70; Cl(l) 4.65 -2.96 1.22; Cl(l) -3.81 3.81 1.60"}}, "notes": ["In RPBE the reactant lies above the free molecule at this structure, so barriers and rates from that state mean little there."], "doubts": ["The barrier to getting through the layer from the gas has no estimate here, and may be what limits this step.", "Some of these results are doubtful; see the notes after them."], "notes_on_the_results": {"doubts": ["TiCpCl3*, with the layer, moves an atom of the slab by about 2.01 Å, so it doesn't simply lie on the face as that was cut.", "TiCpCl3* has a moment, but r²SCAN+rVV10 would make the whole slab a magnet. So that method ran without spin, and its energy includes rev-vdW-DF2's change with spin, of -0.06 eV.", "TiCpCl3* has a moment in RPBE that differs from rev-vdW-DF2's by over 2 μB, so that energy may include the slab's own magnetism.", "TiCpCl3* on the clean face has a moment, but r²SCAN+rVV10 would make the whole slab a magnet. So that method ran without spin, and its energy includes rev-vdW-DF2's change with spin, of -0.10 eV.", "TiCpCl3* on the clean face has a moment in RPBE that differs from rev-vdW-DF2's by over 2 μB, so that energy may include the slab's own magnetism.", "The top, with the layer, moves an atom of the slab by about 1.9 Å, so it doesn't simply lie on the face as that was cut.", "The top has a moment, but r²SCAN+rVV10 would make the whole slab a magnet. So that method ran without spin, and its energy includes rev-vdW-DF2's change with spin, of -0.03 eV.", "The layer itself may not last. In rev-vdW-DF2 a structure of it in which one of the slab's atoms left its site lay 0.28 eV lower, and was set aside.", "The clean face's top has a moment, but r²SCAN+rVV10 would make the whole slab a magnet. So that method ran without spin, and its energy includes rev-vdW-DF2's change with spin, of -0.02 eV.", "The clean face's top has a moment in RPBE that differs from rev-vdW-DF2's by over 2 μB, so that energy may include the slab's own magnetism."]}, "run_times": ["a search for a fragment's layers with the learned potential PET-MAD (108 atoms): 5,760 s on 16 vCPUs (AMD EPYC).", "anneals by molecular dynamics, and relaxations with a learned potential, and not DFT (94 atoms): 125 s on one shared H100.", "relaxations with a learned potential, and not DFT (94 atoms): 2 s on one shared H100.", "rev-vdW-DF2 relaxation of a slab in our DFT code, 5 runs (94 atoms): 84 to 221 s each on 16 vCPUs (AMD EPYC, Intel Xeon).", "rev-vdW-DF2 single point on a slab in our DFT code, with a search for lower electronic states, 4 runs (94 to 108 atoms): 35 to 354 s each on 16 vCPUs (AMD EPYC, Intel Xeon).", "a search for a fragment's poses with the learned potential PET-MAD (98 atoms): 738 s on 16 vCPUs (AMD EPYC).", "a search for a step's saddles with the learned potential PET-MAD, 2 runs (98 to 108 atoms): 2,053 to 3,445 s each on 16 vCPUs (AMD EPYC, Intel Xeon).", "a search for a fragment's poses among spectators with the learned potential PET-MAD (108 atoms): 1,241 s on 16 vCPUs (Intel Xeon).", "rev-vdW-DF2 search for a saddle and its ends in our DFT code, with the learned potential PET-MAD choosing the steps (108 atoms): 2,530 s on 16 vCPUs (Intel Xeon).", "r²SCAN+rVV10 single point on a slab in our DFT code, with a search for lower electronic states, 2 runs (94 to 108 atoms): 224 to 369 s each on 16 vCPUs (AMD EPYC, Intel Xeon).", "optB88-vdW single point on a slab in our DFT code, with a search for lower electronic states (94 atoms): 175 s on 16 vCPUs (Intel Xeon).", "RPBE single point on a slab in our DFT code, with a search for lower electronic states (94 atoms): 95 s on 16 vCPUs (Intel Xeon).", "rev-vdW-DF2 single point on a slab in our DFT code, with a search for lower electronic states (108 atoms): 433 s on 32 vCPUs (Intel Xeon).", "optB88-vdW single point on a slab in our DFT code, with a search for lower electronic states (108 atoms): 516 s on 32 vCPUs (Intel Xeon).", "RPBE single point on a slab in our DFT code, with a search for lower electronic states (108 atoms): 1,066 s on 32 vCPUs (Intel Xeon).", "rev-vdW-DF2 force constants of an adsorbate by finite differences in our DFT code, 3 runs (108 atoms): 681 to 1,630 s each on 16 vCPUs (AMD EPYC, Intel Xeon)."]}